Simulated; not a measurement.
{"series": "Binding of C₂H₄NO₂⁻, to give Ag(I) with n × glycinate, at a net charge of +1 − n", "what_changes": "the number of ligands, n", "about": "These values are gathered from the members' own records, and the series may have further members that aren't given here. A pair of members is compared in the methods that have both. The methods disagree on it if two put it in opposite orders, each by more than any stated margin, and it's otherwise too close to tell if one is within that margin. Signs are counted likewise. A percentage is null where the mean size is within the margin. Agreement between methods doesn't show that they're right.", "quantities": [{"quantity": "log₁₀ K of binding, with 12 outer waters", "methods_and_checks": ["Single points in def2-TZVPD and SMD water, with any CCSD(T) in a local approximation (DLPNO) and near its basis limit, on B3LYP-D4's structures and vibrations of the lowest forms that a learned potential proposed, at 25 °C. Any CCSD(T) has ωB97M-V's outer waters. All methods share their arrangements, which scatter by about 6 kJ/mol a solute, so small differences between members may be chance. Against 553 binding constants that were measured, or follow from measured constants, ωB97M-V's values with 12 outer waters were 2.5 powers of ten off on average (50% of their mean size), with a mean error of +1.8. The other methods' average misses were: PBE0-D3(BJ) 3.3, r²SCAN-D4 2.9, CCSD(T) 2.5 (on 131). Between like-charged cases that differ only in the ion or the ligand, the 2741 changes were off by 67% of their measured mean size, and 92% of the 1754 of a power of ten or more had the right sign. Within one oxidation state, the 2708 changes were off by 67% of their measured mean size, and 92% of the 1736 of a power of ten or more had the right sign. The check of ωB97M-V, whose marks were 2 powers of ten, 50% and 85%, was missed."], "members": [{"member": "n = 1", "note": "[Ag(H₂O)₄]⁺ + C₂H₄NO₂⁻ ⇌ [Ag(C₂H₄NO₂)(H₂O)₂] + 2 H₂O. Its record lists a doubt.", "ωB97M-V": 1.6, "PBE0-D3(BJ)": 3.4, "r²SCAN-D4": 2.5}, {"member": "n = 2", "note": "[Ag(C₂H₄NO₂)(H₂O)₂] + C₂H₄NO₂⁻ ⇌ [Ag(C₂H₄NO₂)₂]⁻ + 2 H₂O.", "ωB97M-V": 6.5, "PBE0-D3(BJ)": 6.4, "r²SCAN-D4": 6.3}], "agreement": {"margin": 0.5, "all methods": {"on_each_member's_sign": {"agree": 2, "disagree": 0}, "on_each_pair's_order": {"agree": 1, "disagree": 0}}, "PBE0-D3(BJ) against ωB97M-V": {"on_each_member's_sign": {"agree": 2, "disagree": 0}, "on_each_pair's_order": {"agree": 1, "disagree": 0}, "mean_difference": 0.85, "mean_absolute_difference_as_percent_of_the_mean_size": 23.5, "mean_absolute_difference_in_changes_between_members_as_percent_of_their_mean_size": 38.8}, "r²SCAN-D4 against ωB97M-V": {"on_each_member's_sign": {"agree": 2, "disagree": 0}, "on_each_pair's_order": {"agree": 1, "disagree": 0}, "mean_difference": 0.35, "mean_absolute_difference_as_percent_of_the_mean_size": 13.6, "mean_absolute_difference_in_changes_between_members_as_percent_of_their_mean_size": 22.4}}}, {"quantity": "log₁₀ K of binding, with no outer waters", "methods_and_checks": ["Single points in def2-TZVPD and SMD water, with any CCSD(T) in a local approximation (DLPNO) and near its basis limit, on B3LYP-D4's structures and vibrations of the lowest forms that a learned potential proposed, at 25 °C. Each species' form was chosen by ωB97M-V, allowing for outer waters, and so needn't be its lowest without them, or in another method. Against 553 binding constants that were measured, or follow from measured constants, ωB97M-V's values with no outer waters were 9.3 powers of ten off on average (185% of their mean size), with a mean error of +9.3. The other methods' average misses were: PBE0-D3(BJ) 10.0, r²SCAN-D4 10.1, LC-ωPBE-D3(BJ) 10.4, CCSD(T) 9.1 (on 188). Between like-charged cases that differ only in the ion or the ligand, the 2741 changes were off by 121% of their measured mean size, and 93% of the 1754 of a power of ten or more had the right sign. Within one oxidation state, the 2708 changes were off by 120% of their measured mean size, and 93% of the 1736 of a power of ten or more had the right sign. The check of ωB97M-V, whose marks were 2 powers of ten, 50% and 85%, was missed."], "members": [{"member": "n = 1", "note": "[Ag(H₂O)₅]⁺ + C₂H₄NO₂⁻ ⇌ [Ag(C₂H₄NO₂)(H₂O)₃] + 2 H₂O. Its record lists a doubt.", "ωB97M-V": 7.0, "PBE0-D3(BJ)": 8.7, "r²SCAN-D4": 8.8, "LC-ωPBE-D3(BJ)": 8.3, "CCSD(T)": 8.4}, {"member": "n = 2", "note": "[Ag(C₂H₄NO₂)(H₂O)₃] + C₂H₄NO₂⁻ ⇌ [Ag(C₂H₄NO₂)₂]⁻ + 3 H₂O.", "ωB97M-V": 8.7, "PBE0-D3(BJ)": 9.6, "r²SCAN-D4": 9.4, "LC-ωPBE-D3(BJ)": 10.6, "CCSD(T)": 10.9}], "agreement": {"margin": 0.5, "all methods": {"on_each_member's_sign": {"agree": 2, "disagree": 0}, "on_each_pair's_order": {"agree": 1, "disagree": 0}}, "PBE0-D3(BJ) against ωB97M-V": {"on_each_member's_sign": {"agree": 2, "disagree": 0}, "on_each_pair's_order": {"agree": 1, "disagree": 0}, "mean_difference": 1.3, "mean_absolute_difference_as_percent_of_the_mean_size": 16.6, "mean_absolute_difference_in_changes_between_members_as_percent_of_their_mean_size": 47.1}, "r²SCAN-D4 against ωB97M-V": {"on_each_member's_sign": {"agree": 2, "disagree": 0}, "on_each_pair's_order": {"agree": 1, "disagree": 0}, "mean_difference": 1.25, "mean_absolute_difference_as_percent_of_the_mean_size": 15.9, "mean_absolute_difference_in_changes_between_members_as_percent_of_their_mean_size": 64.7}, "LC-ωPBE-D3(BJ) against ωB97M-V": {"on_each_member's_sign": {"agree": 2, "disagree": 0}, "on_each_pair's_order": {"agree": 1, "disagree": 0}, "mean_difference": 1.6, "mean_absolute_difference_as_percent_of_the_mean_size": 20.4, "mean_absolute_difference_in_changes_between_members_as_percent_of_their_mean_size": 35.3}, "CCSD(T) against ωB97M-V": {"on_each_member's_sign": {"agree": 2, "disagree": 0}, "on_each_pair's_order": {"agree": 1, "disagree": 0}, "mean_difference": 1.8, "mean_absolute_difference_as_percent_of_the_mean_size": 22.9, "mean_absolute_difference_in_changes_between_members_as_percent_of_their_mean_size": 47.1}}}, {"quantity": "the product's shortest bond from the centre to that ligand, in Å", "methods_and_checks": ["B3LYP-D4 in C-PCM water, with no outer waters. Each species' form was chosen by ωB97M-V, allowing for outer waters, and so needn't be its lowest without them, or in another method."], "members": [{"member": "n = 1", "note": "In [Ag(C₂H₄NO₂)(H₂O)₃].", "B3LYP-D4": 2.198}, {"member": "n = 2", "note": "In [Ag(C₂H₄NO₂)₂]⁻.", "B3LYP-D4": 2.162}]}]}